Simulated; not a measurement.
{"material": "amorphous Si₅₈H₄₂ at 1.923 g/cm³", "family": "covalent amorphous films", "design": {"base": "Si", "second": "H", "second_percent": 42, "third": null, "third_percent": 0, "fourth": null, "fourth_percent": 0, "packing": 92}, "nominal_atomic_percent": {"H": 42.0, "Si": 58.0}, "method": "One cell of this glass, which learned potentials quenched from the melt and DFT then relaxed. One cell's values scatter about the glass's. Springs hindered gas molecules from forming while it was hot, and where there is Si they also hinder any O from bonding to C or H. The density is an input. So fast a quench leaves far more dangling bonds than a real film has, and the composition may really crystallise or unmix. VASP then calculated the cells in r²SCAN+rVV10 at one k-point, without spin. A cell counts as relaxed if no force is over 0.15 eV/Å. A learned potential proposes how the ions follow a strain or a field, and directions in which it slides are pinned. That can leave one cell's modulus a fifth too high. The moduli are Voigt's averages, an upper bound. Neighbours are counted within 0.4 Å of the sum of their covalent radii but not across four-membered rings, and their means are over the atoms other than hydrogen. The mean bond length averages each kind of bond's median, and leaves out bonds to hydrogen. The formation energy is from the elements' crystals and molecules, whose runs had their own cutoff and k-meshes, with no correction. The electrons' responses are plain r²SCAN's. The spectrum is of independent electrons on a finer mesh, with the empty bands raised by HSE06's shift. The index is at 633 nm, from ε∞ in a finite field, with that spectrum's dispersion. A defect's absorption can pull a cell's index below √ε∞.", "check_against_measurements": {"summary": "Against measurements on deposited films, at their measured densities, this method's mean error, and its root-mean-square error in a change, were: Young's modulus 15% high and 31% (9 cases, and 4 with no value); index 31% high and 76% (10 cases, and 7 with no value); dielectric constant κ 4% low and 23% (13 cases, and 1 with no value). Over amorphous materials of all sorts, they were 1% high and 2% for 50 bond lengths, and 1% high and 13% for 53 coordination numbers. The index did no better than predicting no change. No formation energy or thermal conductivity was compared.", "properties": {"Young's modulus": {"bar": "missed, with an error in a change of 31%, against a bar of 22% and 143% for predicting no change", "least_change_taken_as_resolved": "37%"}, "dielectric constant κ": {"bar": "missed, with an error in a change of 23%, against a bar of 15% and 40% for predicting no change", "least_change_taken_as_resolved": "27%"}, "mean bond length": {"bar": "missed, with an error in a change of 2.7% among films, against a bar of 2% and 22% for predicting no change", "least_change_taken_as_resolved": "4%"}, "mean coordination number": {"bar": "missed, with an error in a change of 13% (15% among films), against a bar of 10% and 69% for predicting no change", "least_change_taken_as_resolved": "17%"}}, "failed": {"refractive index": "an error in a change of 76%, against a bar of 3.5% and 18% for predicting no change"}}, "doubts": ["Its gap in r²SCAN is under 0.25 eV on the spectrum's finer mesh, and defect levels often inflate such a cell's ε∞, which here is 8.3."], "atoms_in_the_cell": {"H": 60, "Si": 83}, "density_g_per_cm3": 1.923, "youngs_modulus_gpa": 60.726, "mean_coordination": 4.012, "mean_bond_length_angstrom": 2.328, "formation_energy_ev_per_atom": 0.158, "pressure_gpa": 2.962, "static_dielectric_constant": 9.856, "refractive_index": 2.957, "bulk_modulus_gpa": 46.667, "shear_modulus_gpa": 23.663, "electronic_dielectric_constant": 8.333, "hse06_gap_between_levels_at_gamma_ev": 0.455, "failures": [], "structure_from_the_learned_potential": {"cubic_cell_side_angstrom": 12.735, "positions_angstrom": {"H": [[2.809, 3.646, 5.478], [3.306, 11.885, 0.267], [3.574, 0.455, 2.953], [0.593, 10.838, 4.858], [4.031, 1.422, 0.895], [12.449, 12.639, 10.682], [10.151, 9.275, 5.59], [2.145, 12.642, 1.507], [2.636, 8.614, 5.837], [6.662, 1.142, 3.856], [2.659, 3.682, 9.725], [11.123, 0.331, 7.942], [8.862, 3.154, 6.177], [1.63, 12.443, 10.201], [0.099, 2.121, 2.966], [9.004, 11.105, 2.192], [3.048, 10.714, 4.762], [5.14, 11.818, 3.602], [11.874, 11.937, 5.7], [6.395, 12.202, 5.42], [0.686, 6.657, 3.236], [10.694, 0.822, 10.499], [8.53, 0.938, 5.521], [8.262, 9.021, 7.308], [8.153, 1.38, 7.627], [1.654, 4.089, 3.51], [9.982, 11.295, 6.845], [3.957, 12.082, 6.471], [1.278, 8.768, 3.937], [12.004, 1.498, 5.127], [0.82, 4.778, 12.402], [3.459, 4.871, 11.91], [9.126, 8.95, 1.805], [12.363, 9.284, 6.726], [8.711, 10.038, 4.285], [12.073, 12.557, 3.409], [2.054, 10.834, 2.929], [11.701, 4.453, 11.734], [1.332, 2.155, 10.704], [8.263, 6.177, 7.039], [9.726, 6.305, 9.148], [3.154, 8.819, 2.523], [12.175, 3.466, 5.065], [5.966, 11.124, 9.597], [9.574, 3.765, 8.046], [2.538, 6.57, 2.022], [5.153, 3.318, 12.732], [7.518, 4.015, 8.442], [8.099, 11.137, 6.578], [2.382, 4.098, 1.31], [1.341, 0.301, 3.842], [4.492, 5.777, 1.321], [11.574, 2.513, 8.461], [2.929, 7.116, 4.314], [1.935, 6.035, 6.323], [8.643, 0.213, 9.837], [11.117, 6.342, 7.098], [2.92, 3.258, 12.073], [12.622, 7.012, 5.501], [0.465, 1.281, 7.169]], "Si": [[2.757, 3.263, 4.042], [6.149, 3.975, 9.049], [5.378, 7.732, 8.087], [1.29, 9.947, 11.424], [7.5, 6.416, 11.359], [12.719, 2.165, 1.485], [5.835, 8.886, 4.345], [6.771, 0.902, 7.93], [12.615, 5.583, 2.6], [7.116, 1.103, 1.002], [6.678, 7.898, 0.252], [0.934, 4.255, 1.048], [5.111, 6.071, 6.394], [10.857, 6.457, 1.396], [11.215, 11.617, 0.603], [12.063, 5.644, 8.328], [9.182, 11.567, 9.835], [10.094, 1.679, 11.549], [6.203, 1.822, 9.998], [9.665, 10.65, 11.935], [7.184, 10.325, 9.932], [5.253, 5.692, 2.595], [10.766, 11.627, 8.055], [9.421, 3.772, 3.243], [3.425, 8.808, 9.076], [5.305, 2.007, 6.485], [7.561, 8.531, 8.532], [4.209, 0.731, 10.542], [8.426, 4.371, 12.071], [4.319, 7.91, 12.533], [3.639, 9.688, 11.197], [5.751, 6.031, 9.947], [2.321, 6.795, 9.553], [7.477, 9.998, 12.27], [4.863, 3.506, 3.111], [1.55, 5.557, 7.681], [12.532, 9.023, 9.874], [2.604, 12.567, 9.084], [12.073, 9.949, 1.949], [11.871, 7.277, 12.255], [6.701, 11.593, 6.744], [6.313, 2.428, 4.518], [9.908, 8.141, 4.664], [0.095, 6.748, 10.193], [3.473, 0.703, 6.096], [5.156, 2.361, 1.138], [8.064, 3.788, 5.095], [6.031, 10.83, 2.95], [9.026, 7.383, 9.91], [2.702, 7.913, 1.444], [2.218, 10.54, 7.99], [8.942, 5.171, 1.475], [0.919, 10.163, 3.593], [6.294, 11.589, 0.722], [10.391, 8.476, 2.432], [8.993, 1.628, 2.41], [4.405, 6.99, 4.341], [1.433, 0.68, 0.474], [4.618, 4.003, 7.356], [7.712, 7.507, 4.298], [10.716, 1.124, 0.966], [2.503, 1.928, 11.598], [5.438, 9.638, 6.502], [11.246, 6.444, 5.478], [1.879, 1.435, 7.601], [7.792, 2.064, 11.723], [10.493, 3.885, 11.091], [7.311, 6.656, 2.164], [2.535, 3.572, 8.246], [11.439, 4.461, 4.243], [9.192, 0.364, 4.331], [7.364, 5.854, 5.889], [0.702, 8.683, 0.522], [2.651, 0.955, 3.988], [0.241, 11.951, 11.887], [8.269, 11.196, 3.487], [11.458, 0.197, 4.698], [12.621, 10.16, 7.903], [10.565, 8.745, 11.024], [3.218, 9.973, 6.033], [10.843, 3.761, 8.801], [4.435, 11.699, 12.062], [3.827, 6.094, 11.16]]}}, "structure_relaxed_by_dft": {"cubic_cell_side_angstrom": 12.735, "positions_angstrom": {"H": [[2.802, 3.636, 5.513], [3.271, 11.876, 0.276], [3.609, 0.485, 2.926], [0.6, 10.848, 4.874], [4.025, 1.49, 0.819], [12.448, 12.618, 10.679], [10.187, 9.332, 5.581], [2.134, 12.692, 1.518], [2.699, 8.594, 5.887], [6.673, 1.161, 3.825], [2.664, 3.701, 9.737], [11.148, 0.316, 7.964], [8.85, 3.117, 6.176], [1.619, 12.447, 10.174], [0.125, 2.093, 2.95], [8.979, 11.099, 2.149], [3.041, 10.693, 4.726], [5.13, 11.83, 3.625], [11.859, 11.936, 5.712], [6.436, 12.304, 5.391], [0.663, 6.692, 3.245], [10.705, 0.779, 10.502], [8.514, 0.937, 5.497], [8.314, 9.003, 7.311], [8.157, 1.42, 7.61], [1.663, 4.121, 3.523], [9.998, 11.252, 6.872], [3.945, 12.1, 6.441], [1.288, 8.759, 3.947], [11.976, 1.51, 5.127], [0.836, 4.815, 12.425], [3.373, 4.903, 12.0], [9.11, 8.886, 1.82], [12.341, 9.262, 6.723], [8.684, 10.01, 4.251], [12.076, 12.558, 3.397], [2.033, 10.841, 2.904], [11.728, 4.44, 11.648], [1.299, 2.156, 10.659], [8.267, 6.152, 7.065], [9.77, 6.24, 9.241], [3.159, 8.822, 2.528], [12.214, 3.497, 5.167], [5.998, 11.062, 9.574], [9.527, 3.836, 7.973], [2.51, 6.56, 2.003], [5.227, 3.417, 0.022], [7.501, 4.011, 8.444], [8.127, 11.165, 6.574], [2.403, 4.057, 1.335], [1.34, 0.296, 3.823], [4.491, 5.804, 1.34], [11.532, 2.54, 8.392], [2.923, 7.134, 4.311], [1.963, 5.995, 6.262], [8.622, 0.18, 9.822], [11.066, 6.387, 7.113], [2.907, 3.273, 12.033], [12.659, 7.034, 5.535], [0.45, 1.298, 7.143]], "Si": [[2.742, 3.265, 4.069], [6.133, 3.974, 9.064], [5.43, 7.733, 8.126], [1.29, 9.936, 11.426], [7.48, 6.382, 11.387], [12.715, 2.169, 1.469], [5.834, 8.909, 4.344], [6.788, 0.894, 7.914], [12.641, 5.56, 2.646], [7.108, 1.124, 0.997], [6.676, 7.889, 0.284], [0.953, 4.252, 1.061], [5.106, 6.109, 6.419], [10.87, 6.403, 1.426], [11.203, 11.601, 0.616], [12.107, 5.644, 8.335], [9.182, 11.536, 9.845], [10.091, 1.666, 11.514], [6.191, 1.81, 9.977], [9.654, 10.632, 11.952], [7.213, 10.264, 9.938], [5.247, 5.703, 2.619], [10.78, 11.61, 8.085], [9.432, 3.756, 3.278], [3.455, 8.807, 9.053], [5.299, 2.015, 6.5], [7.611, 8.471, 8.52], [4.191, 0.728, 10.531], [8.439, 4.35, 12.079], [4.321, 7.9, 12.533], [3.638, 9.677, 11.183], [5.724, 6.028, 9.965], [2.322, 6.816, 9.536], [7.46, 9.986, 12.291], [4.845, 3.518, 3.128], [1.586, 5.608, 7.651], [12.533, 9.013, 9.864], [2.587, 12.581, 9.057], [12.065, 9.931, 1.973], [11.872, 7.256, 12.292], [6.716, 11.618, 6.684], [6.296, 2.422, 4.523], [9.905, 8.168, 4.697], [0.096, 6.731, 10.228], [3.46, 0.724, 6.075], [5.159, 2.407, 1.124], [8.047, 3.782, 5.109], [5.996, 10.832, 2.941], [9.046, 7.348, 9.95], [2.7, 7.916, 1.442], [2.234, 10.543, 7.968], [8.939, 5.135, 1.491], [0.921, 10.158, 3.611], [6.273, 11.609, 0.715], [10.392, 8.429, 2.442], [9.001, 1.618, 2.404], [4.402, 7.021, 4.354], [1.433, 0.69, 0.444], [4.616, 4.028, 7.342], [7.714, 7.516, 4.319], [10.714, 1.126, 0.949], [2.477, 1.943, 11.561], [5.462, 9.666, 6.503], [11.282, 6.469, 5.507], [1.862, 1.467, 7.58], [7.788, 2.052, 11.702], [10.491, 3.874, 11.059], [7.327, 6.639, 2.19], [2.531, 3.597, 8.259], [11.46, 4.446, 4.299], [9.182, 0.333, 4.323], [7.362, 5.853, 5.905], [0.695, 8.688, 0.531], [2.653, 0.955, 3.957], [0.229, 11.929, 11.892], [8.251, 11.177, 3.454], [11.454, 0.193, 4.692], [12.639, 10.149, 7.888], [10.576, 8.725, 11.052], [3.247, 9.983, 6.013], [10.786, 3.78, 8.751], [4.398, 11.7, 12.058], [3.791, 6.067, 11.182]]}}, "run_times": ["melt and quenches on learned NEPs in LAMMPS, and an anneal on PET-MAD-S 1.6, 6 runs (142 to 143 atoms): 3,624 to 8,101 s each on 4 vCPUs (AMD EPYC, Intel Xeon).", "r²SCAN+rVV10 relaxation in VASP, 6 runs (142 to 143 atoms): 265 to 780 s each on 16 vCPUs (AMD EPYC).", "r²SCAN response to a field in VASP, 4 runs (143 atoms): 1,009 to 1,732 s each on 16 vCPUs (AMD EPYC).", "r²SCAN+rVV10 force constants in VASP, 4 runs (143 atoms): 663 to 793 s each on 16 vCPUs (AMD EPYC).", "r²SCAN+rVV10 elastic constants in VASP, 6 runs (142 to 143 atoms): 803 to 2,490 s each on 16 vCPUs (AMD EPYC).", "HSE06 levels in VASP, 4 runs (143 atoms): 71 to 107 s each on 16 vCPUs (AMD EPYC).", "r²SCAN optical spectrum in VASP, 4 runs (143 atoms): 294 to 443 s each on 16 vCPUs (AMD EPYC, Intel Xeon)."]}